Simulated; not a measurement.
{"material": "YSn₃ on GaAs(110)", "family": "metallic compounds on III–V and II–VI semiconductors", "design": {"semiconductor": "GaAs", "face": "(110)", "contact": "YSn3"}, "name": "YSn₃ on GaAs(110)", "semiconductor": "GaAs", "semiconductor_face": "(110)", "contact": "YSn3", "contact_structure": "relaxed from COD 4343790", "contact_space_group": "Pm-3m", "spin": "none, so any magnetic order is left out", "terminating_element": null, "segregated_element": null, "method": "Periodic cells of alternating semiconductor and contact, each with two interfaces and its own orientation of the contact, which takes the strain. The learned potential PET-MAD chose each cell's endings and arrangement. Our DFT code then relaxed all but the semiconductor's middle in r²SCAN (PAW, 480 eV). That build's own runs of the bulk crystals set its energies and levels against tables of the crystals' lattices, energies of formation and HSE06 band edges. Those tables and the comparison with measurements were made beforehand, with older builds of our DFT code. The potential searched cell 1 twice, on slabs with 6 and with 12 Å of the contact, and the first structure was kept unless the second was over 0.02 J/m² lower by that potential. A barrier joins r²SCAN's Fermi level to the bulk's HSE06 band edges through the electrostatic potential in that middle, with spin–orbit coupling in the valence edge. It and the interface energy are means of the cell's two interfaces. The interface energy is against the bulk semiconductor and the strained contact, whose strain energy is the learned potential's, at the chemical potentials given, which are in the middle of any range that is left free, and against the pure element for any added atoms. That with no reservoir has each cell at the potentials that favour it least, of those that the two crystals allow. A relaxation has settled once its forces are under 0.12 eV/Å and the next step promises under 0.03 eV, or once they are under 0.35 eV/Å and two steps have gained under 0.03 eV.", "check_against_measurements": {"summary": "This method failed its comparison with measurements on such contacts. Against 47 published barriers of cleanly laid contacts on III–V crystals, nearly all pure metals and two on an antimony-covered face, it was 0.30 eV off (root mean square), and 0.19 eV too low on average. The difference between two contacts on one crystal was 0.22 eV off, which is worse than the 0.17 eV of predicting none, though the difference between two semiconductors under one metal did beat that. These compounds, the ordered alloys and interface energies are unchecked. So these values are this method's, and aren't known to be a real contact's.", "properties": {}}, "notes": ["arsenic's chemical potential is against its layers as r²SCAN relaxed them, which lie much further apart than in grey arsenic", "every interface is clean and at 0 K; the search lets the outer 3 to 4 Å of each crystal mix, which for a reactive metal can take up most or all of the contact, as that may be only 11 Å thick", "the search is short and can miss the lowest arrangement, and the barriers have no image lowering or band bending", "the k-mesh is shifted to leave out the zone's centre, so states at a band's very edge aren't sampled; a negative barrier means that the Fermi level lies in the band, and its size is rough", "VASP supplied the band edges' small steps from the k-mesh to the true extrema, and the spin–orbit shift"], "caution": "Some of these results are doubtful; see the notes after them.", "electron_barrier_eV": 0.51, "hole_barrier_eV": 0.71, "hse06_band_gap_eV": 1.23, "interface_energy_J_per_m2": 0.08, "interface_energy_with_no_reservoir_J_per_m2": 0.78, "values_are": "means over the cells", "cells_without_a_result": 0, "barrier_standard_error_eV": 0.12, "barrier_standard_error_is": "from these cells' scatter", "chemical_potentials_against_the_elements_eV": {"Ga": -0.45, "As": -0.45, "Y": -1.0, "Sn": -0.33}, "cells": [{"contact_face": "(110)", "contact_strains_percent": [4.6, 4.6], "area_angstrom2": 68.2, "formula": "As39Ga37Sn24Y14", "electron_barrier_eV": 0.39, "hole_barrier_eV": 0.84, "interface_energy_J_per_m2": 0.04, "k_mesh": [4, 4, 1], "largest_force_eV_per_angstrom": 0.104, "relaxation_settled": true, "thickest_mixed_layer_angstrom": 2.6, "contact_atoms": 38, "contact_atoms_over_3.6_angstrom_from_the_semiconductors": 23, "structure_from_the_learned_potential": {"lattice_angstrom": [[4.01, 5.671, 0.0], [-8.019, 5.671, 0.0], [-0.293, 3.506, 40.824]], "species": ["Sn", "Y", "Sn", "Y", "Sn", "Sn", "Sn", "Sn", "Ga", "Y", "Y", "Ga", "Y", "Y", "As", "As", "As", "Ga", "As", "As", "As", "Ga", "Ga", "Ga", "Ga", "Ga", "Ga", "As", "As", "As", "Ga", "As", "Ga", "As", "Ga", "As", "Ga", "As", "Ga", "As", "Ga", "As", "Ga", "As", "Ga", "As", "Ga", "As", "Ga", "As", "Ga", "As", "Ga", "As", "Ga", "As", "Ga", "As", "Ga", "As", "Ga", "As", "Ga", "As", "Ga", "As", "Ga", "As", "Ga", "As", "Ga", "As", "As", "As", "As", "Ga", "Ga", "Ga", "Ga", "Ga", "Ga", "As", "As", "As", "Ga", "As", "As", "As", "Sn", "Y", "Y", "Sn", "Y", "Y", "Sn", "Sn", "Sn", "Sn", "Sn", "Y", "Y", "Sn", "Sn", "Sn", "Sn", "Sn", "Sn", "Sn", "Y", "Y", "Sn", "Sn", "Sn", "Sn"], "cartesian_positions_angstrom": [[-1.87, 10.849, -17.448], [-4.16, 8.428, -17.093], [1.798, 7.728, -17.274], [-0.094, 4.65, -16.933], [-3.198, 4.849, -15.334], [-1.816, 7.386, -15.096], [2.674, 5.464, -15.311], [-6.503, 7.924, -15.035], [-1.276, 2.798, -14.745], [-2.216, 10.361, -14.391], [0.536, 7.176, -13.075], [1.852, 4.206, -13.031], [-4.332, 7.307, -12.801], [0.019, 1.736, -12.322], [-0.372, 4.603, -12.179], [-3.96, 4.407, -12.214], [-3.911, 10.142, -12.01], [-1.901, 8.656, -11.864], [2.011, 7.117, -10.19], [-5.999, 7.154, -10.154], [-2.008, 7.068, -9.984], [0.057, 5.601, -10.021], [-4.075, 5.586, -10.009], [-3.991, 11.32, -9.833], [-1.99, 2.786, -8.09], [-6.03, 8.469, -8.057], [-2.004, 8.506, -7.996], [-0.0, 4.228, -8.018], [-3.995, 4.218, -8.01], [-4.018, 9.871, -7.943], [-4.01, 5.671, -6.015], [-2.005, 7.088, -6.015], [-0.0, 0.0, -6.015], [-6.015, 7.088, -6.015], [-0.0, 5.671, -6.015], [-2.005, 1.418, -6.015], [-2.005, 8.506, -4.01], [-4.01, 4.253, -4.01], [2.005, 2.835, -4.01], [-4.01, 9.924, -4.01], [-2.005, 2.835, -4.01], [-0.0, 4.253, -4.01], [-4.01, 5.671, -2.005], [-2.005, 7.088, -2.005], [-0.0, 0.0, -2.005], [-6.015, 7.088, -2.005], [-0.0, 5.671, -2.005], [-2.005, 1.418, -2.005], [-2.005, 8.506, 0.0], [-4.01, 4.253, 0.0], [2.005, 2.835, 0.0], [-4.01, 9.924, 0.0], [-2.005, 2.835, 0.0], [0.0, 4.253, 0.0], [-4.01, 5.671, 2.005], [-2.005, 7.088, 2.005], [-0.0, 0.0, 2.005], [-6.015, 7.088, 2.005], [-0.0, 5.671, 2.005], [-2.005, 1.418, 2.005], [-2.005, 8.506, 4.01], [-4.01, 4.253, 4.01], [2.005, 2.835, 4.01], [-4.01, 9.924, 4.01], [-2.005, 2.835, 4.01], [-0.0, 4.253, 4.01], [-4.01, 5.671, 6.015], [-2.005, 7.088, 6.015], [-0.0, 0.0, 6.015], [-6.015, 7.088, 6.015], [0.0, 5.671, 6.015], [-2.005, 1.418, 6.015], [-4.029, 9.892, 7.989], [-3.995, 4.246, 8.025], [-0.011, 4.245, 8.032], [-2.018, 8.538, 7.981], [-6.034, 8.498, 8.02], [-1.981, 2.787, 8.064], [-4.056, 11.239, 9.999], [-3.896, 5.675, 9.991], [0.035, 5.721, 9.98], [-6.089, 7.063, 10.052], [-1.95, 7.205, 10.016], [2.057, 7.113, 10.118], [0.899, 2.563, 12.091], [-3.97, 9.943, 12.108], [-3.665, 4.569, 12.213], [-0.158, 4.723, 12.216], [-1.69, 8.493, 12.429], [-4.61, 7.174, 12.756], [1.814, 7.976, 12.845], [0.358, 0.614, 13.929], [-1.724, 5.96, 14.344], [1.882, 4.294, 14.307], [-3.58, 8.396, 15.569], [-5.257, 5.721, 15.722], [-1.021, 3.233, 15.743], [0.912, 6.818, 15.815], [1.656, 2.611, 17.109], [3.799, 5.404, 17.465], [-0.972, 8.638, 17.655], [-2.478, 5.5, 17.352], [-5.315, 5.747, 19.376], [-1.548, 2.913, 18.805], [-3.666, 8.411, 19.291], [0.834, 5.986, 18.734], [3.647, 5.751, 20.605], [-0.25, 8.737, 20.747], [1.286, 3.074, 20.244], [-1.886, 5.886, 20.42], [-3.341, 8.721, 22.325], [0.809, 5.692, 22.13], [-5.391, 5.588, 22.489], [-1.474, 3.076, 22.089]]}, "structure_relaxed_in_r2scan": {"lattice_angstrom": [[4.01, 5.671, 0.0], [-8.019, 5.671, 0.0], [-0.435, 3.837, 40.899]], "species": ["Sn", "Y", "Sn", "Y", "Sn", "Sn", "Sn", "Sn", "Ga", "Y", "Y", "Ga", "Y", "Y", "As", "As", "As", "Ga", "As", "As", "As", "Ga", "Ga", "Ga", "Ga", "Ga", "Ga", "As", "As", "As", "Ga", "As", "Ga", "As", "Ga", "As", "Ga", "As", "Ga", "As", "Ga", "As", "Ga", "As", "Ga", "As", "Ga", "As", "Ga", "As", "Ga", "As", "Ga", "As", "Ga", "As", "Ga", "As", "Ga", "As", "Ga", "As", "Ga", "As", "Ga", "As", "Ga", "As", "Ga", "As", "Ga", "As", "As", "As", "As", "Ga", "Ga", "Ga", "Ga", "Ga", "Ga", "As", "As", "As", "Ga", "As", "As", "As", "Sn", "Y", "Y", "Sn", "Y", "Y", "Sn", "Sn", "Sn", "Sn", "Sn", "Y", "Y", "Sn", "Sn", "Sn", "Sn", "Sn", "Sn", "Sn", "Y", "Y", "Sn", "Sn", "Sn", "Sn"], "cartesian_positions_angstrom": [[-1.732, 10.696, -17.39], [-4.105, 8.397, -17.089], [1.745, 7.466, -17.353], [-0.1, 4.427, -17.076], [-3.149, 4.69, -15.425], [-1.764, 7.292, -15.254], [2.712, 5.298, -15.387], [-6.442, 7.901, -15.048], [-1.221, 2.624, -14.914], [-2.154, 10.28, -14.366], [0.553, 7.236, -13.226], [1.86, 4.23, -13.025], [-4.31, 7.327, -12.77], [0.026, 1.861, -12.311], [-0.356, 4.705, -12.187], [-3.994, 4.416, -12.174], [-3.92, 10.214, -12.018], [-1.912, 8.623, -11.853], [2.005, 7.162, -10.172], [-5.999, 7.152, -10.14], [-2.038, 7.078, -9.934], [0.042, 5.665, -10.016], [-4.075, 5.587, -9.99], [-4.021, 11.356, -9.835], [-1.993, 2.805, -8.084], [-6.039, 8.481, -8.06], [-2.021, 8.519, -7.985], [-0.003, 4.253, -8.014], [-4.006, 4.223, -7.986], [-4.033, 9.889, -7.944], [-4.01, 5.671, -6.015], [-2.005, 7.088, -6.015], [0.0, 0.0, -6.015], [-6.015, 7.088, -6.015], [0.0, 5.671, -6.015], [-2.005, 1.418, -6.015], [-2.005, 8.506, -4.01], [-4.01, 4.253, -4.01], [2.005, 2.835, -4.01], [-4.01, 9.924, -4.01], [-2.005, 2.835, -4.01], [0.0, 4.253, -4.01], [-4.01, 5.671, -2.005], [-2.005, 7.088, -2.005], [0.0, 0.0, -2.005], [-6.015, 7.088, -2.005], [0.0, 5.671, -2.005], [-2.005, 1.418, -2.005], [-2.005, 8.506, 0.0], [-4.01, 4.253, 0.0], [2.005, 2.835, 0.0], [-4.01, 9.924, 0.0], [-2.005, 2.835, 0.0], [0.0, 4.253, 0.0], [-4.01, 5.671, 2.005], [-2.005, 7.088, 2.005], [0.0, 0.0, 2.005], [-6.015, 7.088, 2.005], [0.0, 5.671, 2.005], [-2.005, 1.418, 2.005], [-2.005, 8.506, 4.01], [-4.01, 4.253, 4.01], [2.005, 2.835, 4.01], [-4.01, 9.924, 4.01], [-2.005, 2.835, 4.01], [0.0, 4.253, 4.01], [-4.01, 5.671, 6.015], [-2.005, 7.088, 6.015], [0.0, 0.0, 6.015], [-6.015, 7.088, 6.015], [0.0, 5.671, 6.015], [-2.005, 1.418, 6.015], [-4.03, 9.887, 7.978], [-3.99, 4.251, 8.024], [-0.02, 4.235, 8.013], [-2.009, 8.539, 7.977], [-6.039, 8.499, 8.019], [-1.989, 2.778, 8.066], [-4.054, 11.227, 10.006], [-3.937, 5.69, 10.0], [0.011, 5.693, 9.976], [-6.104, 7.066, 10.035], [-1.962, 7.182, 9.974], [2.028, 7.071, 10.085], [0.896, 2.532, 12.054], [-3.928, 9.919, 12.115], [-3.717, 4.599, 12.221], [-0.136, 4.699, 12.213], [-1.653, 8.451, 12.374], [-4.602, 7.206, 12.806], [1.888, 8.067, 12.772], [0.329, 0.616, 13.931], [-1.638, 5.957, 14.329], [1.92, 4.236, 14.32], [-3.539, 8.367, 15.554], [-5.355, 5.732, 15.777], [-0.992, 3.249, 15.776], [1.003, 6.762, 15.812], [1.586, 2.623, 17.21], [3.742, 5.384, 17.478], [-0.99, 8.597, 17.524], [-2.525, 5.492, 17.362], [-5.38, 5.63, 19.281], [-1.33, 3.041, 18.865], [-3.646, 8.282, 19.158], [0.923, 6.144, 18.804], [3.689, 5.902, 20.636], [-0.216, 8.755, 20.639], [1.515, 3.078, 20.388], [-1.806, 5.953, 20.416], [-3.429, 8.63, 22.234], [0.87, 5.786, 22.143], [-5.684, 5.645, 22.486], [-1.495, 3.249, 22.065]]}}, {"contact_face": "(110)", "contact_strains_percent": [-1.4, -1.4], "area_angstrom2": 90.9, "formula": "As53Ga50Sn38Y18", "electron_barrier_eV": 0.63, "hole_barrier_eV": 0.59, "interface_energy_J_per_m2": 0.12, "rough_electron_barriers_at_the_semiconductors_upper_and_lower_faces_from_the_field_in_its_middle_eV": [0.68, 0.58], "k_mesh": [4, 2, 1], "largest_force_eV_per_angstrom": 0.065, "relaxation_settled": true, "thickest_mixed_layer_angstrom": 0.9, "contact_atoms": 56, "contact_atoms_over_3.6_angstrom_from_the_semiconductors": 38, "structure_from_the_learned_potential": {"lattice_angstrom": [[8.019, 0.0, 0.0], [0.0, 11.341, 0.0], [-2.143, 0.162, 42.549]], "species": ["Sn", "Sn", "Sn", "Sn", "Sn", "Y", "Sn", "Y", "Sn", "Sn", "Y", "As", "Y", "As", "Ga", "As", "Ga", "Ga", "As", "Ga", "As", "As", "As", "As", "As", "Ga", "Ga", "Ga", "Ga", "Ga", "Ga", "Ga", "Ga", "As", "As", "As", "As", "Ga", "As", "Ga", "As", "Ga", "As", "Ga", "As", "Ga", "As", "Ga", "As", "Ga", "As", "Ga", "As", "Ga", "As", "Ga", "As", "Ga", "As", "Ga", "As", "Ga", "As", "Ga", "As", "Ga", "As", "Ga", "As", "Ga", "As", "Ga", "As", "Ga", "As", "Ga", "As", "Ga", "As", "Ga", "As", "Ga", "As", "Ga", "As", "Ga", "As", "Ga", "As", "Ga", "As", "Ga", "As", "As", "As", "As", "As", "Ga", "Ga", "Ga", "Ga", "Ga", "Ga", "Ga", "Ga", "As", "As", "As", "As", "As", "As", "Y", "As", "As", "Ga", "Y", "Y", "Ga", "Sn", "Sn", "Sn", "Y", "Y", "Sn", "Sn", "Sn", "Sn", "Sn", "Sn", "Sn", "Sn", "Sn", "Y", "Y", "Y", "Sn", "Sn", "Sn", "Sn", "Sn", "Sn", "Sn", "Sn", "Sn", "Y", "Y", "Y", "Sn", "Sn", "Sn", "Sn", "Sn", "Sn", "Sn", "Sn", "Sn", "Y", "Y", "Y"], "cartesian_positions_angstrom": [[7.26, 5.352, -16.405], [2.006, 1.587, -16.412], [7.419, 11.105, -16.251], [4.775, 3.494, -16.162], [4.338, 9.245, -15.863], [7.157, 8.075, -14.91], [2.191, 7.477, -14.714], [1.845, 4.349, -14.743], [7.247, 2.462, -14.718], [4.761, 6.174, -14.087], [1.891, 10.561, -14.09], [3.112, 1.738, -13.904], [5.579, 11.367, -13.622], [0.18, 4.388, -12.208], [5.73, 8.292, -12.173], [7.819, 9.924, -12.182], [1.894, 8.313, -12.081], [6.179, 2.934, -12.135], [4.158, 4.392, -12.019], [2.133, 2.878, -11.892], [3.832, 9.911, -11.933], [6.006, 1.43, -10.121], [6.064, 7.1, -10.03], [1.984, 1.381, -9.99], [2.013, 7.068, -10.0], [7.968, 11.3, -10.07], [0.04, 5.636, -10.071], [3.993, 11.33, -9.977], [4.075, 5.716, -9.979], [6.003, 2.83, -8.033], [2.018, 8.524, -8.012], [6.048, 8.498, -8.018], [1.975, 2.839, -8.001], [8.0, 4.251, -8.039], [0.011, 9.932, -8.031], [3.994, 4.243, -8.022], [4.041, 9.915, -7.994], [0.0, 0.0, -6.015], [6.015, 7.088, -6.015], [0.0, 5.671, -6.015], [6.015, 1.418, -6.015], [4.01, 0.0, -6.015], [2.005, 7.088, -6.015], [4.01, 5.671, -6.015], [2.005, 1.418, -6.015], [2.005, 2.835, -4.01], [0.0, 9.924, -4.01], [2.005, 8.506, -4.01], [0.0, 4.253, -4.01], [6.015, 2.835, -4.01], [4.01, 9.924, -4.01], [6.015, 8.506, -4.01], [4.01, 4.253, -4.01], [4.01, 5.671, -2.005], [2.005, 1.418, -2.005], [4.01, 11.341, -2.005], [2.005, 7.088, -2.005], [8.019, 5.671, -2.005], [6.015, 1.418, -2.005], [8.019, 11.341, -2.005], [6.015, 7.088, -2.005], [6.015, 8.506, 0.0], [4.01, 4.253, 0.0], [6.015, 2.835, 0.0], [4.01, 9.924, 0.0], [2.005, 8.506, 0.0], [0.0, 4.253, 0.0], [2.005, 2.835, 0.0], [0.0, 9.924, 0.0], [0.0, 0.0, 2.005], [6.015, 7.088, 2.005], [0.0, 5.671, 2.005], [6.015, 1.418, 2.005], [4.01, 0.0, 2.005], [2.005, 7.088, 2.005], [4.01, 5.671, 2.005], [2.005, 1.418, 2.005], [2.005, 2.835, 4.01], [0.0, 9.924, 4.01], [2.005, 8.506, 4.01], [0.0, 4.253, 4.01], [6.015, 2.835, 4.01], [4.01, 9.924, 4.01], [6.015, 8.506, 4.01], [4.01, 4.253, 4.01], [4.01, 5.671, 6.015], [2.005, 1.418, 6.015], [4.01, 0.0, 6.015], [2.005, 7.088, 6.015], [0.0, 5.671, 6.015], [6.015, 1.418, 6.015], [0.0, 0.0, 6.015], [6.015, 7.088, 6.015], [4.025, 4.177, 7.94], [8.013, 4.2, 7.969], [-0.002, 9.913, 8.029], [3.996, 9.944, 8.079], [5.998, 8.517, 8.032], [2.002, 8.517, 8.028], [1.997, 2.807, 8.02], [6.035, 2.75, 8.07], [3.977, 5.607, 9.841], [0.042, 5.598, 9.918], [8.023, 11.323, 10.014], [3.993, 11.382, 10.117], [6.046, 7.104, 10.07], [1.978, 7.174, 10.078], [1.988, 1.51, 10.06], [5.99, 1.456, 10.13], [3.709, 4.682, 12.072], [0.086, 4.404, 12.112], [4.04, 7.607, 12.126], [0.427, 10.319, 12.362], [3.721, 10.416, 12.35], [2.224, 2.726, 12.325], [7.942, 7.388, 12.441], [7.418, 1.646, 12.555], [5.804, 5.112, 13.154], [6.059, 9.749, 13.494], [5.13, 2.64, 14.494], [2.444, 6.554, 14.576], [2.487, 0.628, 14.524], [-0.065, 4.594, 15.054], [7.812, 7.756, 15.858], [7.732, 1.56, 15.924], [5.305, 11.087, 15.94], [2.484, 9.199, 16.071], [5.204, 5.778, 16.054], [2.743, 3.636, 16.101], [2.604, 0.914, 17.826], [5.237, 8.487, 17.634], [-0.072, 4.728, 18.089], [-0.114, 10.353, 17.984], [2.633, 6.482, 17.987], [5.355, 2.805, 17.939], [2.604, 9.4, 19.446], [5.286, 5.608, 19.551], [-0.017, 1.87, 19.53], [-0.085, 7.473, 19.509], [2.578, 3.699, 19.606], [5.23, 11.31, 19.511], [-0.081, 10.341, 21.229], [2.519, 6.614, 21.267], [5.244, 2.778, 21.154], [5.263, 8.44, 21.052], [-0.144, 4.687, 21.384], [2.605, 0.857, 21.23], [-0.215, 7.508, 23.012], [2.515, 3.735, 22.977], [5.266, 11.233, 22.817], [5.176, 5.683, 22.902], [-0.051, 1.797, 22.834], [2.635, 9.416, 22.906], [5.253, 8.43, 24.499], [-0.186, 4.824, 24.634], [2.578, 0.871, 24.752], [2.506, 6.697, 24.546], [5.253, 2.752, 24.308], [-0.08, 10.332, 24.475]]}, "structure_relaxed_in_r2scan": {"lattice_angstrom": [[8.019, 0.0, 0.0], [0.0, 11.341, 0.0], [-2.156, 0.141, 42.555]], "species": ["Sn", "Sn", "Sn", "Sn", "Sn", "Y", "Sn", "Y", "Sn", "Sn", "Y", "As", "Y", "As", "Ga", "As", "Ga", "Ga", "As", "Ga", "As", "As", "As", "As", "As", "Ga", "Ga", "Ga", "Ga", "Ga", "Ga", "Ga", "Ga", "As", "As", "As", "As", "Ga", "As", "Ga", "As", "Ga", "As", "Ga", "As", "Ga", "As", "Ga", "As", "Ga", "As", "Ga", "As", "Ga", "As", "Ga", "As", "Ga", "As", "Ga", "As", "Ga", "As", "Ga", "As", "Ga", "As", "Ga", "As", "Ga", "As", "Ga", "As", "Ga", "As", "Ga", "As", "Ga", "As", "Ga", "As", "Ga", "As", "Ga", "As", "Ga", "As", "Ga", "As", "Ga", "As", "Ga", "As", "As", "As", "As", "As", "Ga", "Ga", "Ga", "Ga", "Ga", "Ga", "Ga", "Ga", "As", "As", "As", "As", "As", "As", "Y", "As", "As", "Ga", "Y", "Y", "Ga", "Sn", "Sn", "Sn", "Y", "Y", "Sn", "Sn", "Sn", "Sn", "Sn", "Sn", "Sn", "Sn", "Sn", "Y", "Y", "Y", "Sn", "Sn", "Sn", "Sn", "Sn", "Sn", "Sn", "Sn", "Sn", "Y", "Y", "Y", "Sn", "Sn", "Sn", "Sn", "Sn", "Sn", "Sn", "Sn", "Sn", "Y", "Y", "Y"], "cartesian_positions_angstrom": [[7.325, 5.356, -16.404], [2.039, 1.626, -16.446], [7.457, 11.08, -16.298], [4.781, 3.518, -16.215], [4.248, 9.184, -15.875], [7.108, 8.084, -14.914], [2.143, 7.436, -14.62], [1.883, 4.309, -14.662], [7.266, 2.488, -14.774], [4.739, 6.174, -14.117], [1.866, 10.555, -14.117], [3.136, 1.695, -13.86], [5.544, 11.356, -13.692], [0.181, 4.384, -12.192], [5.774, 8.288, -12.148], [7.818, 9.94, -12.172], [1.892, 8.315, -12.047], [6.174, 2.921, -12.167], [4.138, 4.383, -12.033], [2.129, 2.869, -11.87], [3.857, 9.889, -11.948], [6.002, 1.448, -10.117], [6.076, 7.092, -10.015], [1.992, 1.372, -9.975], [2.012, 7.075, -9.969], [7.959, 11.314, -10.077], [0.054, 5.623, -10.069], [4.009, 11.328, -9.994], [4.073, 5.714, -9.99], [6.006, 2.828, -8.041], [2.017, 8.534, -8.007], [6.047, 8.504, -8.017], [1.98, 2.838, -8.005], [8.004, 4.252, -8.029], [0.009, 9.94, -8.032], [3.998, 4.247, -8.022], [4.042, 9.919, -7.996], [0.0, 0.0, -6.015], [6.015, 7.088, -6.015], [0.0, 5.671, -6.015], [6.015, 1.418, -6.015], [4.01, 0.0, -6.015], [2.005, 7.088, -6.015], [4.01, 5.671, -6.015], [2.005, 1.418, -6.015], [2.005, 2.835, -4.01], [0.0, 9.924, -4.01], [2.005, 8.506, -4.01], [0.0, 4.253, -4.01], [6.015, 2.835, -4.01], [4.01, 9.924, -4.01], [6.015, 8.506, -4.01], [4.01, 4.253, -4.01], [4.01, 5.671, -2.005], [2.005, 1.418, -2.005], [4.01, 11.341, -2.005], [2.005, 7.088, -2.005], [8.019, 5.671, -2.005], [6.015, 1.418, -2.005], [8.019, 11.341, -2.005], [6.015, 7.088, -2.005], [6.015, 8.506, 0.0], [4.01, 4.253, 0.0], [6.015, 2.835, 0.0], [4.01, 9.924, 0.0], [2.005, 8.506, 0.0], [0.0, 4.253, 0.0], [2.005, 2.835, 0.0], [0.0, 9.924, 0.0], [0.0, 0.0, 2.005], [6.015, 7.088, 2.005], [0.0, 5.671, 2.005], [6.015, 1.418, 2.005], [4.01, 0.0, 2.005], [2.005, 7.088, 2.005], [4.01, 5.671, 2.005], [2.005, 1.418, 2.005], [2.005, 2.835, 4.01], [0.0, 9.924, 4.01], [2.005, 8.506, 4.01], [0.0, 4.253, 4.01], [6.015, 2.835, 4.01], [4.01, 9.924, 4.01], [6.015, 8.506, 4.01], [4.01, 4.253, 4.01], [4.01, 5.671, 6.015], [2.005, 1.418, 6.015], [4.01, 0.0, 6.015], [2.005, 7.088, 6.015], [0.0, 5.671, 6.015], [6.015, 1.418, 6.015], [0.0, 0.0, 6.015], [6.015, 7.088, 6.015], [4.03, 4.18, 7.934], [8.016, 4.201, 7.962], [-0.005, 9.912, 8.026], [3.998, 9.945, 8.068], [5.998, 8.512, 8.04], [2.001, 8.521, 8.033], [2.003, 2.809, 8.02], [6.04, 2.757, 8.065], [3.965, 5.611, 9.843], [0.036, 5.608, 9.906], [8.032, 11.324, 10.014], [3.991, 11.379, 10.108], [6.038, 7.103, 10.071], [1.98, 7.177, 10.074], [1.988, 1.496, 10.044], [5.993, 1.453, 10.108], [3.698, 4.66, 12.048], [0.106, 4.398, 12.079], [4.066, 7.6, 12.172], [0.429, 10.354, 12.381], [3.731, 10.413, 12.352], [2.203, 2.721, 12.314], [7.968, 7.418, 12.456], [7.374, 1.668, 12.55], [5.82, 5.103, 13.097], [6.079, 9.719, 13.504], [5.13, 2.659, 14.558], [2.424, 6.587, 14.64], [2.448, 0.621, 14.488], [-0.028, 4.592, 15.001], [7.82, 7.718, 15.97], [7.711, 1.593, 15.972], [5.298, 11.072, 15.936], [2.483, 9.214, 16.114], [5.224, 5.743, 16.078], [2.749, 3.614, 16.148], [2.612, 0.943, 17.886], [5.223, 8.493, 17.66], [-0.052, 4.733, 18.056], [-0.126, 10.41, 17.966], [2.639, 6.429, 17.954], [5.406, 2.837, 17.966], [2.591, 9.41, 19.432], [5.292, 5.645, 19.503], [0.007, 1.848, 19.556], [-0.072, 7.499, 19.493], [2.582, 3.685, 19.631], [5.189, 11.32, 19.518], [-0.103, 10.322, 21.196], [2.509, 6.635, 21.252], [5.236, 2.775, 21.168], [5.262, 8.432, 21.025], [-0.162, 4.699, 21.318], [2.563, 0.861, 21.398], [-0.164, 7.547, 22.96], [2.494, 3.757, 22.951], [5.272, 11.231, 22.849], [5.177, 5.685, 22.862], [-0.093, 1.872, 22.841], [2.681, 9.372, 22.894], [5.266, 8.475, 24.491], [-0.194, 4.814, 24.634], [2.629, 0.869, 24.834], [2.528, 6.672, 24.584], [5.22, 2.774, 24.308], [-0.006, 10.394, 24.402]]}}], "notes_on_the_results": {"notes": ["in 1 of its 2 cells the two crystals have mixed, so the interface isn't abrupt: the barrier there is that of the mixed layer found, and not of the contact's own crystal and face, and the interface energy includes the heat of that reaction, as far as this thin cell and short search let it go", "the search could add or remove atoms at the chemical potentials given, as if from a reservoir, and the interface energy includes what that gained; had the two crystals been their only source, with pure elements left over, the same cells would give 0.78 J/m², or less if those elements reacted in turn", "the calculated gap is 0.2 to 0.4 eV narrower than the measured one"]}, "run_times": ["structure search with the learned potential PET-MAD, 2 runs (109 to 159 atoms): 455 to 549 s each on 16 vCPUs (AMD EPYC).", "r²SCAN relaxation in our DFT code (159 atoms): 197 s on 16 vCPUs (AMD EPYC).", "r²SCAN single point in our DFT code (159 atoms): 392 s on 60 vCPUs (Intel Xeon).", "structure search with the learned potential PET-MAD (114 atoms): 603 s on 16 vCPUs (AMD EPYC).", "r²SCAN relaxation of a contact's cell in our DFT code (114 atoms): 288 s on 16 vCPUs (Intel Xeon).", "r²SCAN single point of a contact's cell in our DFT code (114 atoms): 108 s on 32 vCPUs (AMD EPYC).", "r²SCAN single point of the bulk semiconductor in our DFT code (2 atoms): 6 s on 16 vCPUs (Intel Xeon).", "r²SCAN single points of the bulk references in our DFT code, 5 runs (2 to 4 atoms): 3 to 10 s each on 8 vCPUs (AMD EPYC, Intel Xeon).", "r²SCAN single points of the bulk references in our DFT code (2 atoms): 5 s on 16 vCPUs (AMD EPYC)."]}